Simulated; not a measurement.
{"formula": "CaZnSi2O6", "space_group": "C2/c", "property": "point defect", "of": {"defect": "N on O's site", "site": ["O", "8f", 0.1499, 0.0186, 0.005]}, "method": {"name": "DD-RSH-CAM supercell at one k-point, with the atoms held where r²SCAN left them after a search in PBEsol, and corrected for its size", "program": "VASP 6.6.1, with our DFT code for the band gap and the permittivities, and pydefect 0.10.1 for the correction", "known_error": "Four deep acceptors' levels were 0.4 to 1.2 eV deeper than measured."}, "notes": ["Charges from +1 to −1 were calculated, in a supercell of 80 atoms whose images lie 9.8 Å apart. There, at one mean-value k-point, away from Γ, VASP relaxed twelve defect structures with PBEsol, and then, with r²SCAN, the best at each charge that the defect held. A relaxation stops, often at its first step in the second functional, once it is predicted to gain under 4 meV more in the first or 8 meV in the second, and that gain is counted. One that runs out of steps may have up to 50 meV left. The size correction (after Kumagai and Oba) uses a static permittivity of 8.1 to 10.8 by axis. Of three sites it is on the one that is lowest at a charge of −1, by 0.72 and 1.09 eV in PBEsol. Its other charges were started only there, and on another site its levels may differ.", "Only the nearest neighbours are listed, so longer bonds may be left out.", "The remaining notes are on the crystal's structure and ground state.", "The gap in r²SCAN is typically 20 to 30% too narrow, by our tests."], "caution": "Some of these results are doubtful; see the notes after them.", "values": {"host_band_gap_eV": 8.33, "stable_charges": [1, 0, -1], "transition_levels": [{"charges": "+1/0", "above_valence_band_eV": 1.99, "below_conduction_band_eV": 6.34}, {"charges": "0/-1", "above_valence_band_eV": 3.42, "below_conduction_band_eV": 4.91}]}, "structure": {"cell": {"a": 9.815, "b": 8.95, "c": 5.256, "beta": 105.93}, "sites": [["Ca", "4e", 0, 0.2009, 0.25], ["Zn", "4e", 0, 0.5943, 0.25], ["Si", "8f", 0.2136, 0.0927, 0.7699], ["O", "8f", 0.1164, 0.4111, 0.1439], ["O", "8f", 0.1396, 0.2492, 0.6775], ["O", "8f", 0.1499, 0.0186, 0.005]], "relaxed_in": "r²SCAN", "starting_structure": "a measured one from the Crystallography Open Database"}, "ground_state": {"method": "r²SCAN", "program": "our DFT code", "energy_above_hull_meV_per_atom": 10, "magnetic_order": "none"}, "notes_on_the_results": {"notes": ["VASP then ran DD-RSH-CAM on three of the defect's structures and on the perfect cell, with the atoms held. Those are the states that were stable in r²SCAN or might become so, and the hybrid hasn't tested any other charge. The valence-band top is the perfect cell's highest level, moved by r²SCAN's step from its k-point to the true top, and the gap of 8.3 eV is DD-RSH-CAM's by our DFT code. DD-RSH-CAM's share of exact exchange falls from 100% at short range to 33% at long range, which is the inverse of the crystal's electronic permittivity, and is half way between at 0.3 Å.", "As the Fermi level rises through the gap, the defect's charge goes from +1 to 0, then −1. (+1/0) lies 1.99 eV above the valence-band top and 6.34 eV below the conduction-band bottom. (0/−1) lies 3.42 eV above the valence-band top and 4.91 eV below the conduction-band bottom.", "Counting from the valence-band top, the study from r²SCAN's energies, in HSE06's gap of 6.2 eV, has (+1/0) at 0.40 eV; (0/−1) at 1.86 eV. That puts (+1/0) 5.77 eV and (0/−1) 4.31 eV below HSE06's conduction-band bottom.", "At a charge of −1, it has 2 Si at 1.67 Å and 2 Ca at 2.50 Å, where O had 2 Si at 1.68 Å and 1 Ca at 2.60 Å. At a charge of 0, with one unpaired electron and 77% of the atoms' spin on one N, it has 2 Si at 1.74 Å, where O had 2 Si at 1.68 Å. At a charge of +1, it has 1 O at 1.65 Å and 2 Si at 1.71 to 1.78 Å, where O had 2 Si at 1.68 Å, and one O atom has moved 1.0 Å towards the defect's site.", "At a charge of +1, DD-RSH-CAM leaves a force of 1.0 eV/Å, net of any in the perfect cell, on an atom, so that state might gain up to some tenths of an eV by relaxing.", "In the study in r²SCAN, the last hole at a charge of +1 is bound hardly more deeply, if at all, than one that traps itself in the perfect crystal, which gains 0.58 eV with its self-interaction avoided. So it may belong or pass to the host, and that charge may not be stable. In our tests on nine oxides of Zn, Cd or main-group metals, DD-RSH-CAM's gap was always wider than the measured one, by 0.7 eV on average. So this gap may be too wide, and levels may lie nearer one edge or both than is given."]}, "run_times": {"this_property": ["Our DFT code, r²SCAN DFPT permittivity and Born charges with their ground state (20 atoms, 45 k-points, further k-points of its own for the field's response): 17 s on 16 vCPUs (AMD EPYC).", "Our DFT code, RPA@r²SCAN dielectric matrix at one q-point with its ground state (20 atoms, 2 k-points, 926 empty bands, 150 eV screening cutoff): 19 s on 16 vCPUs (AMD EPYC).", "Our DFT code, DD-RSH-CAM single point (20 atoms, 30 k-points): 52 s on 16 vCPUs (AMD EPYC).", "Our DFT code, DD-RSH-CAM's screened stand-in single point with band energies (20 atoms, 30 k-points, bands at 2 k-points): 76 s on 16 vCPUs (AMD EPYC).", "Our DFT code, r²SCAN single point (20 atoms, 45 k-points): 12 s on 4 vCPUs (AMD EPYC).", "Our DFT code, HSE06 single point with band energies (20 atoms, 30 k-points, bands at 2 k-points): 49 s on 16 vCPUs (AMD EPYC).", "Our DFT code, r²SCAN single point with band energies (20 atoms, 90 k-points, bands at 4 k-points): 29 s on 4 vCPUs (AMD EPYC).", "Our DFT code, r²SCAN DFPT Γ-point phonons, permittivity and Born charges with their ground state (20 atoms, 45 k-points, further k-points of its own for the field's response): 28 s on 16 vCPUs (AMD EPYC).", "pydefect, finite-size charge corrections, 13 runs: 2 to 3 s each on 4 vCPUs (AMD EPYC), summing to 36 s.", "Its runs, timed or not, include those on the perfect crystal, and the semilocal search for the defect's structures."]}}